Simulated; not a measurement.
{"formula": "Ba2BiTe4", "space_group": "C2/m", "property": "relaxed structure and formation energy", "method": {"name": "r²SCAN+rVV10", "program": "dft"}, "notes": ["A learned potential took the relaxation's first steps, and DFT finished it. No distortion of lower symmetry was looked for, except any that an order of spins or orbitals brings, so the crystal may be unstable against one.", "The values with spin–orbit coupling rest on a further run, with no atom moved. All the others leave it out. In our tests on four compounds of Pb, formation energies lay 0.12 eV per atom below measured enthalpies on average without the coupling, and 0.03 below with it.", "The hull is built from a list of measured and predicted phases of these elements, in the same method. Most of those were relaxed by a learned potential and then loosely by DFT, which in a few left the potential's cell as it was.", "Without spin–orbit coupling, which lowers free atoms of Tl, Pb, Bi and Po, the cohesive energy is too high.", "The states at the Fermi level are averaged over about 0.1 eV.", "A label such as Te1 counts that element's sites, in the structure's order.", "The formation energy is relative to bcc Ba, rhombohedral Bi and trigonal Te.", "Our list of phases has no other structure of this formula, so none was compared."], "caution": "Some of these results are doubtful; see the notes after them.", "structure": {"cell": {"a": 12.625, "b": 4.68, "c": 9.631, "beta": 114.25}, "sites": [["Ba", "4i", 0.3363, 0, 0.3393], ["Bi", "2a", 0, 0, 0], ["Te", "4i", 0.0609, 0, 0.3514], ["Te", "4i", 0.3278, 0, 0.967]], "relaxed_in": "r²SCAN+rVV10", "before_relaxation": {"source": "a calculated one from the Alexandria database", "space_group": "C2/m", "cell": {"a": 12.761, "b": 4.75, "c": 9.676, "beta": 113.74}, "sites": [["Ba", "4i", 0.3344, 0, 0.3381], ["Bi", "2a", 0, 0, 0], ["Te", "4i", 0.0581, 0, 0.3532], ["Te", "4i", 0.3285, 0, 0.9673]]}}, "values": {"formation_energy_eV_per_atom": -1.226, "energy_above_hull_meV_per_atom": 97, "cohesive_energy_eV_per_atom": 3.66, "band_gap_eV": 0.0, "states_at_fermi_level_per_eV_per_atom": 0.33, "unenhanced_sommerfeld_coefficient_mJ_per_K2_per_mol_of_atoms": 0.77, "density_g_per_cm3": 6.36, "volume_Å3_per_atom": 37.06, "magnetic_order": "none", "formation_energy_with_spin_orbit_eV_per_atom": -1.201, "band_gap_with_spin_orbit_eV": 0.0, "states_at_fermi_level_with_spin_orbit_per_eV_per_atom": 0.36, "dimensions_of_bonding": 3, "is_polar": false, "nearest_neighbours_Å": {"Bi–Te": 3.12, "Ba–Te": 3.53}, "neighbours": {"Ba": "8 Te at 3.53 to 3.67 Å", "Bi": "6 Te (4 at 3.12 and 2 at 3.15 Å) [BiTe₆ octahedron, angles 83 to 97°]", "Te1": "1 Bi at 3.15 Å and 5 Ba (1 at 3.53, 2 at 3.59 and 2 at 3.64 Å)", "Te2": "2 Bi at 3.12 Å, 2 Te at 3.28 Å and 3 Ba (1 at 3.54 and 2 at 3.67 Å)"}, "lowest_mixture_of_other_formulas": [{"formula": "BaBiTe3", "space_group": "P2_12_12_1", "share_of_atoms": 0.714, "formation_energy_eV_per_atom": -1.007, "structure_is_from": "OQMD"}, {"formula": "BaTe", "space_group": "Fm-3m", "share_of_atoms": 0.286, "formation_energy_eV_per_atom": -2.114, "structure_is_from": "the Materials Project"}], "energy_above_that_mixture_meV_per_atom": 97}, "notes_on_the_results": {"notes": ["In a separate calculation of its elastic constants at 0 K, a strain lowered the structure's energy, so it came out mechanically unstable. These values are for it undistorted.", "Through its 8 Te, Ba shares faces with 3 Ba and 1 Bi, edges with 6 Ba and 2 Bi, and corners with 4 Ba and 4 Bi. Through its 6 Te, Bi shares faces with 2 Ba, edges with 4 Ba and 2 Bi, and corners with 8 Ba.", "No moments survive from a start with parallel spins."], "on_the_method": {"known_error": "On compounds with a large volume per atom in our tests, it missed measured formation enthalpies by 0.06 eV per atom and volumes by 1.7% on average. Its competing phases and elements may have used any of our builds. Put on one zero, their energies agreed within 0.13 meV per atom in nine of ten, but about one magnetic run in fifty ended in another state."}}, "run_times": {"relaxation_and_ground_state": ["The learned potential PET-MAD, first guess at the structure, which DFT may not use (7 atoms): 12 s on 4 vCPUs (AMD EPYC).", "r²SCAN+rVV10 single point, 2 runs (7 atoms): 15 s (36 k-points, spin-polarised) and 16 s (120 k-points, light settings) on 4 vCPUs (AMD EPYC).", "r²SCAN+rVV10 single point (7 atoms, 120 k-points, spin-polarised, light settings): 9 s on 16 vCPUs (AMD EPYC).", "r²SCAN+rVV10 relaxation, 2 runs (7 atoms): 16 s (144 k-points, 7 steps) and 35 s (432 k-points, 5 steps) on 16 vCPUs (AMD EPYC).", "r²SCAN+rVV10 single point with band energies (7 atoms, 200 k-points, bands at 270 k-points): 22 s on 16 vCPUs (AMD EPYC).", "r²SCAN+rVV10 single point with density of states (7 atoms, 81 k-points, 648-point k-mesh for the density of states): 12 s on 16 vCPUs (AMD EPYC).", "r²SCAN+rVV10+SOC single point with density of states (7 atoms, 81 k-points, 648-point k-mesh for the density of states): 37 s on 16 vCPUs (AMD EPYC).", "Together these used 38 vCPU-minutes."]}}